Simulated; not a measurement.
{"series": "HCl splitting across In–O in amorphous films", "what_changes": "the film", "about": "These values are gathered from the members' own records, and the series may have further members that aren't given here. A pair of members is compared in the methods that have both. The methods disagree on it if two put it in opposite orders, each by more than any stated margin, and it's otherwise too close to tell if one is within that margin. Signs are counted likewise. A percentage is null where the mean size is within the margin. Agreement between methods doesn't show that they're right.", "quantities": [{"quantity": "the lowest energy of reaction, in eV", "methods_and_checks": ["Plane-wave PAW DFT in VASP 6.6.1, at Γ, in periodic amorphous cells with no surface, which a learned potential quenched or annealed and DFT relaxed. The learned potential PET-MAD searched the bonds, and r²SCAN+rVV10 repeated a few. The other methods are single points at its structures. A molecule H–Y splits across a bond M–X, to give M–Y and X–H. It reacts, with no second one to help it, and energies have no zero-point term. A top is a path's highest saddle, and its barrier counts from the lowest minimum found before it, inside the film. A lowest value is among the few bonds that DFT repeated, and a typical one is a mean over about three near the potential's median. Energies over the free gas include the strain of making room in a cell of fixed volume, which a surface would spare, and which can outweigh the bonds' own energies in a dense film or for a large molecule. At a metal, Y usually ends among several cations, of which M is only one and needn't be the nearest, so a film's different bonds can give much the same products. In a silicate X may have no second Si, so that the reaction there cuts no bridge between two Si. These reactions missed our thin check against measurements: the lowest energies of reaction were about 1.1 eV (530%) too low, the measured ones lay between our lowest and typical ones, and one of three orders was wrong. In small molecules all four functionals put such tops about 0.2 eV (15%) under CCSD(T)'s, so their agreement doesn't bound the error. A typical value is also unsure by about 0.2 eV (11 to 27%), from the choice of bonds. In films with a metal, a harder search moved values by up to 0.4 eV (about half their size), and a large molecule's typical ones by far more."], "members": [{"member": "amorphous InGaZnO₄", "note": "With the gas taken from the path's start, the film relaxes to a form 0.38 eV over its first, so energies over the bare film may be too high by as much.", "r²SCAN+rVV10": -0.63, "r²SCAN": -0.24, "rev-vdW-DF2": -0.15, "PBE0-D3(BJ)": -0.67}, {"member": "amorphous In₂O₃", "note": "M and X stay bonded.", "r²SCAN": -0.26, "rev-vdW-DF2": -0.19, "PBE0-D3(BJ)": -0.81}]}, {"quantity": "a typical energy of reaction, in eV", "methods_and_checks": ["Plane-wave PAW DFT in VASP 6.6.1, at Γ, in periodic amorphous cells with no surface, which a learned potential quenched or annealed and DFT relaxed. The learned potential PET-MAD searched the bonds, and r²SCAN+rVV10 repeated a few. The other methods are single points at its structures. A molecule H–Y splits across a bond M–X, to give M–Y and X–H. It reacts, with no second one to help it, and energies have no zero-point term. A top is a path's highest saddle, and its barrier counts from the lowest minimum found before it, inside the film. A lowest value is among the few bonds that DFT repeated, and a typical one is a mean over about three near the potential's median. Energies over the free gas include the strain of making room in a cell of fixed volume, which a surface would spare, and which can outweigh the bonds' own energies in a dense film or for a large molecule. At a metal, Y usually ends among several cations, of which M is only one and needn't be the nearest, so a film's different bonds can give much the same products. In a silicate X may have no second Si, so that the reaction there cuts no bridge between two Si. These reactions missed our thin check against measurements: the lowest energies of reaction were about 1.1 eV (530%) too low, the measured ones lay between our lowest and typical ones, and one of three orders was wrong. In small molecules all four functionals put such tops about 0.2 eV (15%) under CCSD(T)'s, so their agreement doesn't bound the error. A typical value is also unsure by about 0.2 eV (11 to 27%), from the choice of bonds. In films with a metal, a harder search moved values by up to 0.4 eV (about half their size), and a large molecule's typical ones by far more."], "members": [{"member": "amorphous InGaZnO₄", "note": "It's over 3 bonds. M and X stay bonded at 1 of them.", "r²SCAN+rVV10": 0.82, "r²SCAN": 1.23, "rev-vdW-DF2": 1.15, "PBE0-D3(BJ)": 0.88}, {"member": "amorphous In₂O₃", "note": "It's over 2 bonds. A doubt at one of them: With the gas taken from the path's start, the film relaxes to a form 0.21 eV over its first, so energies over the bare film may be too high by as much.", "r²SCAN+rVV10": 1.15, "r²SCAN": 1.53, "rev-vdW-DF2": 1.66, "PBE0-D3(BJ)": 0.83}], "agreement": {"margin": 0.1, "all methods": {"on_each_member's_sign": {"agree": 2, "disagree": 0}, "on_each_pair's_order": {"agree": 0, "disagree": 0, "too_close_to_tell": 1}}, "r²SCAN against r²SCAN+rVV10": {"on_each_member's_sign": {"agree": 2, "disagree": 0}, "on_each_pair's_order": {"agree": 1, "disagree": 0}, "mean_difference": 0.395, "mean_absolute_difference_as_percent_of_the_mean_size": 40.1, "mean_absolute_difference_in_changes_between_members_as_percent_of_their_mean_size": 9.1}, "rev-vdW-DF2 against r²SCAN+rVV10": {"on_each_member's_sign": {"agree": 2, "disagree": 0}, "on_each_pair's_order": {"agree": 1, "disagree": 0}, "mean_difference": 0.42, "mean_absolute_difference_as_percent_of_the_mean_size": 42.6, "mean_absolute_difference_in_changes_between_members_as_percent_of_their_mean_size": 54.5}, "PBE0-D3(BJ) against r²SCAN+rVV10": {"on_each_member's_sign": {"agree": 2, "disagree": 0}, "on_each_pair's_order": {"agree": 0, "disagree": 0, "too_close_to_tell": 1}, "mean_difference": -0.13, "mean_absolute_difference_as_percent_of_the_mean_size": 19.3, "mean_absolute_difference_in_changes_between_members_as_percent_of_their_mean_size": 115.2}}}]}